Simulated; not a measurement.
{"formula": "CdSe", "space_group": "P6_3mc", "property": "point defect", "of": {"defect": "As on Se's site", "site": ["Se", "2a", 0, 0, 0.1877]}, "method": {"name": "r²SCAN+rVV10 supercell at one k-point, searched from several starting structures in PBEsol, corrected for its size, and set against HSE06's band edges", "program": "VASP 6.6.1, with our DFT code for the band edges and the permittivity, and pydefect 0.10.1 for the correction", "known_error": "Twenty-four acceptors' levels were 0.26 eV from measured ones on average, and mostly too deep, and localised holes were up to 0.8 eV too deep; formation energies were 0.5 eV off for Schottky and Frenkel pairs, nearly all in halides, and a like calculation of neutral oxygen vacancies was 0.8 eV off."}, "notes": ["Charges from +3 to −1 were calculated, in a supercell of 56 atoms whose images lie 11.4 Å apart. There, at one mean-value k-point, away from Γ, VASP relaxed 16 defect structures with PBEsol, and then, with r²SCAN+rVV10, the best at each charge that the defect held. A relaxation stops, often at its first step in the second functional, once it is predicted to gain under 4 meV more in the first or 8 meV in the second, and that gain is counted. One that runs out of steps may have up to 50 meV left. The size correction (after Kumagai and Oba) uses a static permittivity of 9.7 to 9.9 by axis. Of two sites it is on the one that is lowest at a charge of −1, by 0.01 eV in PBEsol. Its other charges were started only there, and on another site its levels may differ.", "Only the nearest neighbours are listed, so longer bonds may be left out.", "The remaining notes are on the crystal's structure and ground state.", "A crystal with this formula and space group has been made, but this one began from another, predicted structure, and needn't have the same arrangement of atoms."], "caution": "Some of these results are doubtful; see the notes after them.", "values": {"host_band_gap_eV": 1.55, "stable_charges": [0, -1], "further_charges_may_be_stable": true, "transition_levels": [{"charges": "0/-1", "above_valence_band_eV": 0.81, "below_conduction_band_eV": 0.74, "kind": "hole localised at the defect"}], "formation_energy_with_fermi_level_at_valence_band_top_eV": {"+2": 1.18, "+1": 1.14, "0": 0.95, "-1": 1.76}, "formation_energy_with_fermi_level_in_mid_gap_eV": 0.95, "growth_for_these_energies": {"favours_the_defect": "most", "chemical_potentials_from_elements_at_0_K_eV": {"As": -0.1, "Se": -1.26}, "in_equilibrium_with": ["solid CdAs from the Materials Project"]}, "unpaired_electrons": {"0": 1, "-1": 0}}, "structure": {"cell": {"a": 4.316, "c": 14.081}, "sites": [["Cd", "2a", 0, 0, 0], ["Cd", "2b", "1/3", "2/3", 0.2501], ["Se", "2a", 0, 0, 0.1877], ["Se", "2b", "1/3", "2/3", 0.4379]], "relaxed_in": "r²SCAN+rVV10", "starting_structure": "a calculated one from the Open Quantum Materials Database"}, "ground_state": {"method": "r²SCAN+rVV10", "program": "our DFT code", "energy_above_hull_meV_per_atom": 0, "magnetic_order": "none"}, "notes_on_the_results": {"notes": ["Aligned by the mean electrostatic potential, HSE06's valence-band top lies 0.27 eV below r²SCAN+rVV10's, and its conduction-band bottom 0.24 eV above r²SCAN+rVV10's, whose gap is 1.04 eV with the supercell's settings. Unless it is said below, a deep level stays put while those edges move, so its depth changes by that edge's shift.", "At the level (0/−1) the hole is localised on a single As (one with 4 Cd neighbours). Its energy is taken from the orbital that it empties, in the distorted cell with that orbital filled, since r²SCAN would spread it out, and moves with the valence-band top from r²SCAN to HSE06. In our tests holes that spread this far over their neighbours came out 0.2 to 0.3 eV too deep in a cell of the usual size. It isn't known whether the defect can turn positive, since no starting structure put a second hole into the first one's distortion.", "At a charge of −1, it has 4 Cd at 2.55 Å, where Se had 4 Cd at 2.64 Å. At a charge of 0 the defect has the localised hole. 35% of its orbital is on one As, with 16% in all on two Cd and 17% in all on two Se nearby. The As's 4 bonds to Cd, of 2.55 Å, lengthen by between 0.02 and 0.14 Å.", "At a charge of +1 it or the atoms near it can rearrange, but the best such structure that was found misses being stable by 0.20 eV where it comes nearest: it has 1 Se at 2.53 Å and 3 Cd at 2.58 to 2.61 Å, where Se had 4 Cd at 2.64 Å (of which 1 Cd is now 4.08 Å away), and lies 0.9 Å off the site, and one Se atom has moved 1.0 Å towards the defect's site.", "The following capture's numbers are only for information, and aren't settled, since the carrier is loosely trapped, and in GaN such a one's emission came out 0.8 eV too low. At a charge of 0 the defect can capture an electron from the conduction-band bottom, which frees 0.74 eV. The atoms then move, by 3.8 amu^½ Å in mass-weighted distance, and give 0.29 eV to phonons, so the emission peaks at 0.45 eV. Of that relaxation, 0.09 eV is the correction for the cell's size, mostly for the ions' polarisation beyond it. The motion and its forces are only those within the cell. By the forces that set off that motion, the phonons' mean energy is 19 meV, and so the Huang–Rhys factor is 16. That makes the band 0.18 eV wide at half its height in the cold, and 0.30 eV at 300 K. The two states' parabolas cross 0.17 eV up, which is the classical barrier to capture without light. Any error in HSE06's gap passes into these energies.", "With the Fermi level at the valence-band top, the formation energy is 2.22 eV at a charge of +3. By these runs that charge is never stable, and in a larger cell the defect may not keep it.", "The remaining notes are on the crystal's structure and ground state.", "At its size, the gap in r²SCAN+rVV10 is typically 20 to 40% too narrow, by our tests, and can be under half the real one."]}, "run_times": {"this_property": ["Our DFT code, r²SCAN single point, 2 runs (8 atoms): 8 s (54 k-points) and 14 s (243 k-points) on 4 vCPUs (AMD EPYC).", "Our DFT code, r²SCAN single point with band energies, 3 runs (8 atoms): from 9 s (54 k-points, bands at 3 k-points) to 13 s (54 k-points, bands at 46 k-points) on 4 vCPUs (AMD EPYC), summing to 34 s.", "Our DFT code, HSE06 single point (8 atoms, 98 k-points): 45 s on 16 vCPUs (AMD EPYC).", "Our DFT code, r²SCAN DFPT Γ-point phonons, permittivity and Born charges with their ground state (8 atoms, 147 k-points, 400-point k-mesh for the density and further k-points of its own for the field's response): 86 s on 16 vCPUs (AMD EPYC).", "pydefect, finite-size charge corrections, 24 runs: 2 to 4 s each on 4 vCPUs, summing to 56 s.", "Its runs, timed or not, include those on the perfect crystal, and any on an element, but not those behind its hull of competing phases."]}}